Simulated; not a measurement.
{"formula": "Ag3AuSe2", "space_group": "I4_132", "property": "electric field gradients and quadrupole couplings", "method": {"name": "r²SCAN", "program": "dft", "known_error": "These runs use's own PAW data, which differ from the ground state's."}, "notes": ["The gradients are for atoms at rest. Vzz is the tensor's principal value of largest size. A coupling is the size of eQVzz/h, for the isotope's tabulated quadrupole moment Q (Stone, IAEA, INDC(NDS)-0833, 2021).", "Spin–orbit coupling is left out, which can move the gradients at and beside Au. In our tests it moved some heavy elements' by next to nothing, and Bi's in Bi₂Se₃ by over half.", "The remaining notes are on the crystal's structure and ground state.", "r²SCAN puts Cu's and Ag's filled d levels too high, so such a compound's gap is typically 0.6 to 1.1 eV too narrow, and can close."], "caution": "The crystal's structure or ground state is in some doubt; see the notes after the results.", "structure": {"cell": {"a": 10.036}, "sites": [["Ag", "24f", 0.3708, 0, 0.25], ["Au", "8a", 0.125, 0.125, 0.125], ["Se", "16e", 0.2675, 0.2675, 0.2675]], "relaxed_in": "r²SCAN", "starting_structure": "a measured one from the Crystallography Open Database"}, "values": {"sites": {"Ag": {"Vzz_1e21_V_per_m2": -2.69, "asymmetry": 0.67}, "Au": {"Vzz_1e21_V_per_m2": -40.0, "asymmetry": 0.0, "Vzz_axis": "along ⟨111⟩ (towards a neighbouring Se)", "isotope": "197Au", "quadrupole_coupling_size_MHz": 529, "highest_NQR_line_MHz": 264}, "Se": {"Vzz_1e21_V_per_m2": 6.41, "asymmetry": 0.0}}}, "ground_state": {"method": "r²SCAN", "program": "dft", "energy_above_hull_meV_per_atom": 0, "magnetic_order": "none"}, "notes_on_the_results": {"notes": ["Among the atoms of Au, Vzz lies along 4 different directions.", "By Löwdin's projections in the DFT code, Au's d orbitals hold 9.71 electrons, and dxy + dx²−y² − (dxz + dyz)/2 − dz² is +0.19, with z along the axis of Vzz. These counts move charge from anions to cations, so they compare only between sites with like neighbours, and to about 0.03 electron. A positive imbalance makes Vzz more positive, but uneven p orbitals, which aren't counted, often outweigh it.", "The gradient at Au is less sure than the known error says. Those of linear gold(I) were 11 to 38% too small, and those of square-planar gold(III) up to 1.9 mm/s off, most of all where the measured one is near zero.", "The remaining notes are on the crystal's structure and ground state.", "The ground state's band edges weren't searched for again with spin–orbit coupling, so its gap with that may be too wide."]}, "run_times": {"this_property": ["r²SCAN single point with electric field gradients (24 atoms, 5×5×5 k-mesh): 88 s on 4 vCPUs (Intel Xeon).", "r²SCAN single point (24 atoms, 5×5×5 k-mesh): 70 s on 4 vCPUs (AMD EPYC).", "Together these used 11 vCPU-minutes."]}}